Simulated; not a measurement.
{"series": "XPS shifts: pairs of H in oxygen vacancies in amorphous In–Ga–Zn oxide (In:Ga:Zn = 5:1:6)", "what_changes": "the site", "about": "These values are gathered from the members' own records, and the series may have further members that aren't given here. A pair of members is compared in the methods that have both. The methods disagree on it if two put it in opposite orders, each by more than any stated margin, and it's otherwise too close to tell if one is within that margin. Signs are counted likewise. A percentage is null where the mean size is within the margin. Agreement between methods doesn't show that they're right.", "quantities": [{"quantity": "the change from the perfect film in the mean initial-state shift of the O within 4 Å of the defect at charge 0, in eV", "methods_and_checks": ["Plane-wave PAW DFT in VASP 6.6.1, with the potentials In_d, Ga_d_GW, Zn, O and H, at 450 eV, in a periodic amorphous cell of about 72 metal atoms, made self-consistent at the one k-point (¼, ¼, ¼). Each run begins with a rough one in PBEsol, which in a charged cell gives a BRMIX warning, as it starts from neutral atoms. Every run is a single point at a structure that r²SCAN relaxed in our DFT code, in a cell that a learned potential had quenched. A defect's structure is a minimum from a search about one site. It needn't be the lowest there, nor its charge the stable one. The cell has one defect for about 100 O, and a uniform background cancels any charge. Its O are matched to the perfect film's by the least movement, which also names any vacant site, and a distance from the defect is from the nearest of that site and its H. r²SCAN and LAK are meta-GGAs, and HSE06 is a screened hybrid. A shift is a core electron's binding energy, as XPS sees it, less its element's mean in the perfect cell. An initial-state shift has no hole, and is that of the depth of r²SCAN's 1s level, for the metals too. A shift with the hole comes from the cost in total energy of taking an electron from one atom's O 1s, In 3d, Ga 2p or Zn 2p shell and out of the cell, while the valence electrons relax, without spin, and the atoms and the other core electrons are held. That cost less the 1s level's depth is set against its mean over eight O, or two atoms of that metal, drawn at random from the perfect cell, and the difference is added to the initial-state shift. A defect's cell is aligned with the perfect one on the levels of the half of the atoms that lie furthest from the defect. The atoms described are any hydroxyl's O, the nearest metal to any H on metal and, where electrons are trapped, the nearby metal or pair of metals whose spheres gain most s electrons in r²SCAN. Beside an H, those must also match the metals that hold the electrons in our DFT code. If that leaves no O or no metal, the most changed one is added, which is that within 4 Å whose 1s level the defect moves most, up or down. In, Ga and Zn count as bonded to O within 2.65, 2.35 and 2.5 Å, and to H within 2.45, 2.2 and 2.25, and H to O within 1.3. An initial-state shift can have the wrong sign beside a defect: in our first 450 or so defects, r²SCAN's hole added 0.4 to 1.0 eV at a hydroxyl, and took 0.3 to 1.0 eV from a metal with trapped electrons, 0.2 ± 0.1 from a hydride's metal and 0.1 ± 0.2 from an O beside a vacancy. Beside a charged defect that was alone, with no free carriers, the shifts would be roughly 0.2 eV higher for each positive charge and lower for each negative one, which can be 100% of them, and that isn't added. The few drawn atoms leave the zero of the shifts with a hole unsure by about 0.04 eV, or 8% of a shift of 0.5 eV. In five defects' cells, a cutoff of 600 eV or four k-points moved r²SCAN's shifts by at most 0.01 eV, or 2% of their mean size. Between gases, such shifts were within about 5% of those of PySCF with all electrons, though each metal had only two or three gases. No larger cell was tried, and no second code has repeated a film. Against hydroxyls' measured O 1s shifts in eight crystalline hydroxides and oxyhydroxides, r²SCAN's were 14% (0.16 eV) off on average, mostly too small, which passes our bar of 25%. LAK's and HSE06's were 12% off. In amorphous InGaZnO₄, ZnGa₂O₄ and ZnAl₂O₄, seven separations of O 1s from a metal's line, less the same in that metal's own oxide, were 92% (0.23 eV) off in r²SCAN, which misses that bar, though the sources themselves scatter by 0.1 to 0.3 eV. The shifts of metal–metal bonds in GaSe and InSe had the right sign and were 33% too small, but are too few for a test. No shift at a vacancy or a hydride was checked."], "members": [{"member": "cell 1, site 137", "r²SCAN": 0.03}, {"member": "cell 2, site 145", "note": "Its form leaves a lasting rearrangement of the film.", "r²SCAN": -0.05}, {"member": "cell 3, site 73", "r²SCAN": -0.04}, {"member": "cell 4, site 151", "note": "Its form leaves a lasting rearrangement of the film.", "r²SCAN": -0.21}, {"member": "cell 5, site 76", "r²SCAN": -0.1}, {"member": "cell 6, site 130", "note": "Its form leaves a lasting rearrangement of the film.", "r²SCAN": 0.02}]}, {"quantity": "the change from the perfect film in the number of the cell's O with an initial-state shift of over +0.8 eV at charge 0", "methods_and_checks": ["Plane-wave PAW DFT in VASP 6.6.1, with the potentials In_d, Ga_d_GW, Zn, O and H, at 450 eV, in a periodic amorphous cell of about 72 metal atoms, made self-consistent at the one k-point (¼, ¼, ¼). Each run begins with a rough one in PBEsol, which in a charged cell gives a BRMIX warning, as it starts from neutral atoms. Every run is a single point at a structure that r²SCAN relaxed in our DFT code, in a cell that a learned potential had quenched. A defect's structure is a minimum from a search about one site. It needn't be the lowest there, nor its charge the stable one. The cell has one defect for about 100 O, and a uniform background cancels any charge. Its O are matched to the perfect film's by the least movement, which also names any vacant site, and a distance from the defect is from the nearest of that site and its H. r²SCAN and LAK are meta-GGAs, and HSE06 is a screened hybrid. A shift is a core electron's binding energy, as XPS sees it, less its element's mean in the perfect cell. An initial-state shift has no hole, and is that of the depth of r²SCAN's 1s level, for the metals too. A shift with the hole comes from the cost in total energy of taking an electron from one atom's O 1s, In 3d, Ga 2p or Zn 2p shell and out of the cell, while the valence electrons relax, without spin, and the atoms and the other core electrons are held. That cost less the 1s level's depth is set against its mean over eight O, or two atoms of that metal, drawn at random from the perfect cell, and the difference is added to the initial-state shift. A defect's cell is aligned with the perfect one on the levels of the half of the atoms that lie furthest from the defect. The atoms described are any hydroxyl's O, the nearest metal to any H on metal and, where electrons are trapped, the nearby metal or pair of metals whose spheres gain most s electrons in r²SCAN. Beside an H, those must also match the metals that hold the electrons in our DFT code. If that leaves no O or no metal, the most changed one is added, which is that within 4 Å whose 1s level the defect moves most, up or down. In, Ga and Zn count as bonded to O within 2.65, 2.35 and 2.5 Å, and to H within 2.45, 2.2 and 2.25, and H to O within 1.3. An initial-state shift can have the wrong sign beside a defect: in our first 450 or so defects, r²SCAN's hole added 0.4 to 1.0 eV at a hydroxyl, and took 0.3 to 1.0 eV from a metal with trapped electrons, 0.2 ± 0.1 from a hydride's metal and 0.1 ± 0.2 from an O beside a vacancy. Beside a charged defect that was alone, with no free carriers, the shifts would be roughly 0.2 eV higher for each positive charge and lower for each negative one, which can be 100% of them, and that isn't added. The few drawn atoms leave the zero of the shifts with a hole unsure by about 0.04 eV, or 8% of a shift of 0.5 eV. In five defects' cells, a cutoff of 600 eV or four k-points moved r²SCAN's shifts by at most 0.01 eV, or 2% of their mean size. Between gases, such shifts were within about 5% of those of PySCF with all electrons, though each metal had only two or three gases. No larger cell was tried, and no second code has repeated a film. Against hydroxyls' measured O 1s shifts in eight crystalline hydroxides and oxyhydroxides, r²SCAN's were 14% (0.16 eV) off on average, mostly too small, which passes our bar of 25%. LAK's and HSE06's were 12% off. In amorphous InGaZnO₄, ZnGa₂O₄ and ZnAl₂O₄, seven separations of O 1s from a metal's line, less the same in that metal's own oxide, were 92% (0.23 eV) off in r²SCAN, which misses that bar, though the sources themselves scatter by 0.1 to 0.3 eV. The shifts of metal–metal bonds in GaSe and InSe had the right sign and were 33% too small, but are too few for a test. No shift at a vacancy or a hydride was checked."], "members": [{"member": "cell 1, site 137", "r²SCAN": 1.0}, {"member": "cell 2, site 145", "note": "Its form leaves a lasting rearrangement of the film.", "r²SCAN": 0.0}, {"member": "cell 3, site 73", "r²SCAN": 0.0}, {"member": "cell 4, site 151", "note": "Its form leaves a lasting rearrangement of the film.", "r²SCAN": -1.0}, {"member": "cell 5, site 76", "r²SCAN": 0.0}, {"member": "cell 6, site 130", "note": "Its form leaves a lasting rearrangement of the film.", "r²SCAN": 0.0}]}, {"quantity": "the change from the perfect film in the mean initial-state shift of the O other than a hydroxyl's within 4 Å of the defect at charge +2, in eV", "methods_and_checks": ["Plane-wave PAW DFT in VASP 6.6.1, with the potentials In_d, Ga_d_GW, Zn, O and H, at 450 eV, in a periodic amorphous cell of about 72 metal atoms, made self-consistent at the one k-point (¼, ¼, ¼). Each run begins with a rough one in PBEsol, which in a charged cell gives a BRMIX warning, as it starts from neutral atoms. Every run is a single point at a structure that r²SCAN relaxed in our DFT code, in a cell that a learned potential had quenched. A defect's structure is a minimum from a search about one site. It needn't be the lowest there, nor its charge the stable one. The cell has one defect for about 100 O, and a uniform background cancels any charge. Its O are matched to the perfect film's by the least movement, which also names any vacant site, and a distance from the defect is from the nearest of that site and its H. r²SCAN and LAK are meta-GGAs, and HSE06 is a screened hybrid. A shift is a core electron's binding energy, as XPS sees it, less its element's mean in the perfect cell. An initial-state shift has no hole, and is that of the depth of r²SCAN's 1s level, for the metals too. A shift with the hole comes from the cost in total energy of taking an electron from one atom's O 1s, In 3d, Ga 2p or Zn 2p shell and out of the cell, while the valence electrons relax, without spin, and the atoms and the other core electrons are held. That cost less the 1s level's depth is set against its mean over eight O, or two atoms of that metal, drawn at random from the perfect cell, and the difference is added to the initial-state shift. A defect's cell is aligned with the perfect one on the levels of the half of the atoms that lie furthest from the defect. The atoms described are any hydroxyl's O, the nearest metal to any H on metal and, where electrons are trapped, the nearby metal or pair of metals whose spheres gain most s electrons in r²SCAN. Beside an H, those must also match the metals that hold the electrons in our DFT code. If that leaves no O or no metal, the most changed one is added, which is that within 4 Å whose 1s level the defect moves most, up or down. In, Ga and Zn count as bonded to O within 2.65, 2.35 and 2.5 Å, and to H within 2.45, 2.2 and 2.25, and H to O within 1.3. An initial-state shift can have the wrong sign beside a defect: in our first 450 or so defects, r²SCAN's hole added 0.4 to 1.0 eV at a hydroxyl, and took 0.3 to 1.0 eV from a metal with trapped electrons, 0.2 ± 0.1 from a hydride's metal and 0.1 ± 0.2 from an O beside a vacancy. Beside a charged defect that was alone, with no free carriers, the shifts would be roughly 0.2 eV higher for each positive charge and lower for each negative one, which can be 100% of them, and that isn't added. The few drawn atoms leave the zero of the shifts with a hole unsure by about 0.04 eV, or 8% of a shift of 0.5 eV. In five defects' cells, a cutoff of 600 eV or four k-points moved r²SCAN's shifts by at most 0.01 eV, or 2% of their mean size. Between gases, such shifts were within about 5% of those of PySCF with all electrons, though each metal had only two or three gases. No larger cell was tried, and no second code has repeated a film. Against hydroxyls' measured O 1s shifts in eight crystalline hydroxides and oxyhydroxides, r²SCAN's were 14% (0.16 eV) off on average, mostly too small, which passes our bar of 25%. LAK's and HSE06's were 12% off. In amorphous InGaZnO₄, ZnGa₂O₄ and ZnAl₂O₄, seven separations of O 1s from a metal's line, less the same in that metal's own oxide, were 92% (0.23 eV) off in r²SCAN, which misses that bar, though the sources themselves scatter by 0.1 to 0.3 eV. The shifts of metal–metal bonds in GaSe and InSe had the right sign and were 33% too small, but are too few for a test. No shift at a vacancy or a hydride was checked."], "members": [{"member": "cell 1, site 137", "note": "Its form leaves a lasting rearrangement of the film."}, {"member": "cell 2, site 145", "r²SCAN": 0.21}, {"member": "cell 3, site 73", "r²SCAN": 0.16}, {"member": "cell 4, site 151", "r²SCAN": 0.0}, {"member": "cell 5, site 76", "r²SCAN": 0.14}, {"member": "cell 6, site 130", "r²SCAN": -0.06}, {"member": "cell 7, site 121", "r²SCAN": 0.02}]}, {"quantity": "the change from the perfect film in the number of the cell's O other than a hydroxyl's with an initial-state shift of over +0.8 eV at charge +2", "methods_and_checks": ["Plane-wave PAW DFT in VASP 6.6.1, with the potentials In_d, Ga_d_GW, Zn, O and H, at 450 eV, in a periodic amorphous cell of about 72 metal atoms, made self-consistent at the one k-point (¼, ¼, ¼). Each run begins with a rough one in PBEsol, which in a charged cell gives a BRMIX warning, as it starts from neutral atoms. Every run is a single point at a structure that r²SCAN relaxed in our DFT code, in a cell that a learned potential had quenched. A defect's structure is a minimum from a search about one site. It needn't be the lowest there, nor its charge the stable one. The cell has one defect for about 100 O, and a uniform background cancels any charge. Its O are matched to the perfect film's by the least movement, which also names any vacant site, and a distance from the defect is from the nearest of that site and its H. r²SCAN and LAK are meta-GGAs, and HSE06 is a screened hybrid. A shift is a core electron's binding energy, as XPS sees it, less its element's mean in the perfect cell. An initial-state shift has no hole, and is that of the depth of r²SCAN's 1s level, for the metals too. A shift with the hole comes from the cost in total energy of taking an electron from one atom's O 1s, In 3d, Ga 2p or Zn 2p shell and out of the cell, while the valence electrons relax, without spin, and the atoms and the other core electrons are held. That cost less the 1s level's depth is set against its mean over eight O, or two atoms of that metal, drawn at random from the perfect cell, and the difference is added to the initial-state shift. A defect's cell is aligned with the perfect one on the levels of the half of the atoms that lie furthest from the defect. The atoms described are any hydroxyl's O, the nearest metal to any H on metal and, where electrons are trapped, the nearby metal or pair of metals whose spheres gain most s electrons in r²SCAN. Beside an H, those must also match the metals that hold the electrons in our DFT code. If that leaves no O or no metal, the most changed one is added, which is that within 4 Å whose 1s level the defect moves most, up or down. In, Ga and Zn count as bonded to O within 2.65, 2.35 and 2.5 Å, and to H within 2.45, 2.2 and 2.25, and H to O within 1.3. An initial-state shift can have the wrong sign beside a defect: in our first 450 or so defects, r²SCAN's hole added 0.4 to 1.0 eV at a hydroxyl, and took 0.3 to 1.0 eV from a metal with trapped electrons, 0.2 ± 0.1 from a hydride's metal and 0.1 ± 0.2 from an O beside a vacancy. Beside a charged defect that was alone, with no free carriers, the shifts would be roughly 0.2 eV higher for each positive charge and lower for each negative one, which can be 100% of them, and that isn't added. The few drawn atoms leave the zero of the shifts with a hole unsure by about 0.04 eV, or 8% of a shift of 0.5 eV. In five defects' cells, a cutoff of 600 eV or four k-points moved r²SCAN's shifts by at most 0.01 eV, or 2% of their mean size. Between gases, such shifts were within about 5% of those of PySCF with all electrons, though each metal had only two or three gases. No larger cell was tried, and no second code has repeated a film. Against hydroxyls' measured O 1s shifts in eight crystalline hydroxides and oxyhydroxides, r²SCAN's were 14% (0.16 eV) off on average, mostly too small, which passes our bar of 25%. LAK's and HSE06's were 12% off. In amorphous InGaZnO₄, ZnGa₂O₄ and ZnAl₂O₄, seven separations of O 1s from a metal's line, less the same in that metal's own oxide, were 92% (0.23 eV) off in r²SCAN, which misses that bar, though the sources themselves scatter by 0.1 to 0.3 eV. The shifts of metal–metal bonds in GaSe and InSe had the right sign and were 33% too small, but are too few for a test. No shift at a vacancy or a hydride was checked."], "members": [{"member": "cell 1, site 137", "note": "Its form leaves a lasting rearrangement of the film.", "r²SCAN": 2.0}, {"member": "cell 2, site 145", "r²SCAN": 1.0}, {"member": "cell 3, site 73", "r²SCAN": 1.0}, {"member": "cell 4, site 151", "r²SCAN": -1.0}, {"member": "cell 5, site 76", "r²SCAN": 1.0}, {"member": "cell 6, site 130", "r²SCAN": 0.0}, {"member": "cell 7, site 121", "r²SCAN": 0.0}]}, {"quantity": "the O 1s shift of the most changed O within 4 Å at charge 0, with the hole, in eV", "methods_and_checks": ["Plane-wave PAW DFT in VASP 6.6.1, with the potentials In_d, Ga_d_GW, Zn, O and H, at 450 eV, in a periodic amorphous cell of about 72 metal atoms, made self-consistent at the one k-point (¼, ¼, ¼). Each run begins with a rough one in PBEsol, which in a charged cell gives a BRMIX warning, as it starts from neutral atoms. Every run is a single point at a structure that r²SCAN relaxed in our DFT code, in a cell that a learned potential had quenched. A defect's structure is a minimum from a search about one site. It needn't be the lowest there, nor its charge the stable one. The cell has one defect for about 100 O, and a uniform background cancels any charge. Its O are matched to the perfect film's by the least movement, which also names any vacant site, and a distance from the defect is from the nearest of that site and its H. r²SCAN and LAK are meta-GGAs, and HSE06 is a screened hybrid. A shift is a core electron's binding energy, as XPS sees it, less its element's mean in the perfect cell. An initial-state shift has no hole, and is that of the depth of r²SCAN's 1s level, for the metals too. A shift with the hole comes from the cost in total energy of taking an electron from one atom's O 1s, In 3d, Ga 2p or Zn 2p shell and out of the cell, while the valence electrons relax, without spin, and the atoms and the other core electrons are held. That cost less the 1s level's depth is set against its mean over eight O, or two atoms of that metal, drawn at random from the perfect cell, and the difference is added to the initial-state shift. A defect's cell is aligned with the perfect one on the levels of the half of the atoms that lie furthest from the defect. The atoms described are any hydroxyl's O, the nearest metal to any H on metal and, where electrons are trapped, the nearby metal or pair of metals whose spheres gain most s electrons in r²SCAN. Beside an H, those must also match the metals that hold the electrons in our DFT code. If that leaves no O or no metal, the most changed one is added, which is that within 4 Å whose 1s level the defect moves most, up or down. In, Ga and Zn count as bonded to O within 2.65, 2.35 and 2.5 Å, and to H within 2.45, 2.2 and 2.25, and H to O within 1.3. An initial-state shift can have the wrong sign beside a defect: in our first 450 or so defects, r²SCAN's hole added 0.4 to 1.0 eV at a hydroxyl, and took 0.3 to 1.0 eV from a metal with trapped electrons, 0.2 ± 0.1 from a hydride's metal and 0.1 ± 0.2 from an O beside a vacancy. Beside a charged defect that was alone, with no free carriers, the shifts would be roughly 0.2 eV higher for each positive charge and lower for each negative one, which can be 100% of them, and that isn't added. The few drawn atoms leave the zero of the shifts with a hole unsure by about 0.04 eV, or 8% of a shift of 0.5 eV. In five defects' cells, a cutoff of 600 eV or four k-points moved r²SCAN's shifts by at most 0.01 eV, or 2% of their mean size. Between gases, such shifts were within about 5% of those of PySCF with all electrons, though each metal had only two or three gases. No larger cell was tried, and no second code has repeated a film. Against hydroxyls' measured O 1s shifts in eight crystalline hydroxides and oxyhydroxides, r²SCAN's were 14% (0.16 eV) off on average, mostly too small, which passes our bar of 25%. LAK's and HSE06's were 12% off. In amorphous InGaZnO₄, ZnGa₂O₄ and ZnAl₂O₄, seven separations of O 1s from a metal's line, less the same in that metal's own oxide, were 92% (0.23 eV) off in r²SCAN, which misses that bar, though the sources themselves scatter by 0.1 to 0.3 eV. The shifts of metal–metal bonds in GaSe and InSe had the right sign and were 33% too small, but are too few for a test. No shift at a vacancy or a hydride was checked."], "members": [{"member": "cell 1, site 137, O 117 (In2Zn2)", "r²SCAN": -0.08, "LAK": -0.06, "HSE06": -0.07}, {"member": "cell 2, site 145, O 85 (In3Zn)", "note": "Its form leaves a lasting rearrangement of the film.", "r²SCAN": 0.03, "LAK": 0.03, "HSE06": 0.07}, {"member": "cell 3, site 73, O 99 (In3Zn)"}, {"member": "cell 4, site 151, O 108 (In2GaZn)", "note": "Its form leaves a lasting rearrangement of the film.", "r²SCAN": -0.47, "LAK": -0.46, "HSE06": -0.48}, {"member": "cell 5, site 76, O 79 (InZn3)", "LAK": 0.43, "HSE06": 0.4}, {"member": "cell 6, site 130, O 159 (In2Zn2)", "note": "Its form leaves a lasting rearrangement of the film.", "r²SCAN": -0.21, "LAK": -0.23, "HSE06": -0.23}]}, {"quantity": "the O 1s shift of a hydroxyl's O at charge +2, with the hole, in eV", "methods_and_checks": ["Plane-wave PAW DFT in VASP 6.6.1, with the potentials In_d, Ga_d_GW, Zn, O and H, at 450 eV, in a periodic amorphous cell of about 72 metal atoms, made self-consistent at the one k-point (¼, ¼, ¼). Each run begins with a rough one in PBEsol, which in a charged cell gives a BRMIX warning, as it starts from neutral atoms. Every run is a single point at a structure that r²SCAN relaxed in our DFT code, in a cell that a learned potential had quenched. A defect's structure is a minimum from a search about one site. It needn't be the lowest there, nor its charge the stable one. The cell has one defect for about 100 O, and a uniform background cancels any charge. Its O are matched to the perfect film's by the least movement, which also names any vacant site, and a distance from the defect is from the nearest of that site and its H. r²SCAN and LAK are meta-GGAs, and HSE06 is a screened hybrid. A shift is a core electron's binding energy, as XPS sees it, less its element's mean in the perfect cell. An initial-state shift has no hole, and is that of the depth of r²SCAN's 1s level, for the metals too. A shift with the hole comes from the cost in total energy of taking an electron from one atom's O 1s, In 3d, Ga 2p or Zn 2p shell and out of the cell, while the valence electrons relax, without spin, and the atoms and the other core electrons are held. That cost less the 1s level's depth is set against its mean over eight O, or two atoms of that metal, drawn at random from the perfect cell, and the difference is added to the initial-state shift. A defect's cell is aligned with the perfect one on the levels of the half of the atoms that lie furthest from the defect. The atoms described are any hydroxyl's O, the nearest metal to any H on metal and, where electrons are trapped, the nearby metal or pair of metals whose spheres gain most s electrons in r²SCAN. Beside an H, those must also match the metals that hold the electrons in our DFT code. If that leaves no O or no metal, the most changed one is added, which is that within 4 Å whose 1s level the defect moves most, up or down. In, Ga and Zn count as bonded to O within 2.65, 2.35 and 2.5 Å, and to H within 2.45, 2.2 and 2.25, and H to O within 1.3. An initial-state shift can have the wrong sign beside a defect: in our first 450 or so defects, r²SCAN's hole added 0.4 to 1.0 eV at a hydroxyl, and took 0.3 to 1.0 eV from a metal with trapped electrons, 0.2 ± 0.1 from a hydride's metal and 0.1 ± 0.2 from an O beside a vacancy. Beside a charged defect that was alone, with no free carriers, the shifts would be roughly 0.2 eV higher for each positive charge and lower for each negative one, which can be 100% of them, and that isn't added. The few drawn atoms leave the zero of the shifts with a hole unsure by about 0.04 eV, or 8% of a shift of 0.5 eV. In five defects' cells, a cutoff of 600 eV or four k-points moved r²SCAN's shifts by at most 0.01 eV, or 2% of their mean size. Between gases, such shifts were within about 5% of those of PySCF with all electrons, though each metal had only two or three gases. No larger cell was tried, and no second code has repeated a film. Against hydroxyls' measured O 1s shifts in eight crystalline hydroxides and oxyhydroxides, r²SCAN's were 14% (0.16 eV) off on average, mostly too small, which passes our bar of 25%. LAK's and HSE06's were 12% off. In amorphous InGaZnO₄, ZnGa₂O₄ and ZnAl₂O₄, seven separations of O 1s from a metal's line, less the same in that metal's own oxide, were 92% (0.23 eV) off in r²SCAN, which misses that bar, though the sources themselves scatter by 0.1 to 0.3 eV. The shifts of metal–metal bonds in GaSe and InSe had the right sign and were 33% too small, but are too few for a test. No shift at a vacancy or a hydride was checked."], "members": [{"member": "cell 1, site 137, O 145 (InZn2)", "note": "Its form leaves a lasting rearrangement of the film.", "r²SCAN": 0.91, "LAK": 1.0, "HSE06": 0.88}, {"member": "cell 2, site 145, O 107 (In3)", "r²SCAN": 1.71, "LAK": 1.86, "HSE06": 1.75}, {"member": "cell 3, site 73, O 126 (In2Zn)", "r²SCAN": 1.44, "LAK": 1.57, "HSE06": 1.47}, {"member": "cell 4, site 151, O 134 (InZn2)", "r²SCAN": 1.46, "LAK": 1.58, "HSE06": 1.48}, {"member": "cell 5, site 76, O 137 (InZn2)", "r²SCAN": 1.48, "LAK": 1.64, "HSE06": 1.48}, {"member": "cell 6, site 130, O 118 (In2Zn)", "r²SCAN": 1.31, "LAK": 1.49, "HSE06": 1.34}, {"member": "cell 7, site 121, O 119 (In2)", "r²SCAN": 0.9, "LAK": 1.07, "HSE06": 0.92}], "agreement": {"margin": 0.05, "all methods": {"on_each_member's_sign": {"agree": 7, "disagree": 0}, "on_each_pair's_order": {"agree": 17, "disagree": 0, "too_close_to_tell": 4}}, "LAK against r²SCAN": {"on_each_member's_sign": {"agree": 7, "disagree": 0}, "on_each_pair's_order": {"agree": 17, "disagree": 0, "too_close_to_tell": 4}, "mean_difference": 0.143, "mean_absolute_difference_as_percent_of_the_mean_size": 10.9, "mean_absolute_difference_in_changes_between_members_as_percent_of_their_mean_size": 10.8}, "HSE06 against r²SCAN": {"on_each_member's_sign": {"agree": 7, "disagree": 0}, "on_each_pair's_order": {"agree": 17, "disagree": 0, "too_close_to_tell": 4}, "mean_difference": 0.0157, "mean_absolute_difference_as_percent_of_the_mean_size": 1.8, "mean_absolute_difference_in_changes_between_members_as_percent_of_their_mean_size": 7.5}}}, {"quantity": "the Zn 2p shift of the nearest metal to an H on metal at charge 0, with the hole, in eV", "methods_and_checks": ["Plane-wave PAW DFT in VASP 6.6.1, with the potentials In_d, Ga_d_GW, Zn, O and H, at 450 eV, in a periodic amorphous cell of about 72 metal atoms, made self-consistent at the one k-point (¼, ¼, ¼). Each run begins with a rough one in PBEsol, which in a charged cell gives a BRMIX warning, as it starts from neutral atoms. Every run is a single point at a structure that r²SCAN relaxed in our DFT code, in a cell that a learned potential had quenched. A defect's structure is a minimum from a search about one site. It needn't be the lowest there, nor its charge the stable one. The cell has one defect for about 100 O, and a uniform background cancels any charge. Its O are matched to the perfect film's by the least movement, which also names any vacant site, and a distance from the defect is from the nearest of that site and its H. r²SCAN and LAK are meta-GGAs, and HSE06 is a screened hybrid. A shift is a core electron's binding energy, as XPS sees it, less its element's mean in the perfect cell. An initial-state shift has no hole, and is that of the depth of r²SCAN's 1s level, for the metals too. A shift with the hole comes from the cost in total energy of taking an electron from one atom's O 1s, In 3d, Ga 2p or Zn 2p shell and out of the cell, while the valence electrons relax, without spin, and the atoms and the other core electrons are held. That cost less the 1s level's depth is set against its mean over eight O, or two atoms of that metal, drawn at random from the perfect cell, and the difference is added to the initial-state shift. A defect's cell is aligned with the perfect one on the levels of the half of the atoms that lie furthest from the defect. The atoms described are any hydroxyl's O, the nearest metal to any H on metal and, where electrons are trapped, the nearby metal or pair of metals whose spheres gain most s electrons in r²SCAN. Beside an H, those must also match the metals that hold the electrons in our DFT code. If that leaves no O or no metal, the most changed one is added, which is that within 4 Å whose 1s level the defect moves most, up or down. In, Ga and Zn count as bonded to O within 2.65, 2.35 and 2.5 Å, and to H within 2.45, 2.2 and 2.25, and H to O within 1.3. An initial-state shift can have the wrong sign beside a defect: in our first 450 or so defects, r²SCAN's hole added 0.4 to 1.0 eV at a hydroxyl, and took 0.3 to 1.0 eV from a metal with trapped electrons, 0.2 ± 0.1 from a hydride's metal and 0.1 ± 0.2 from an O beside a vacancy. Beside a charged defect that was alone, with no free carriers, the shifts would be roughly 0.2 eV higher for each positive charge and lower for each negative one, which can be 100% of them, and that isn't added. The few drawn atoms leave the zero of the shifts with a hole unsure by about 0.04 eV, or 8% of a shift of 0.5 eV. In five defects' cells, a cutoff of 600 eV or four k-points moved r²SCAN's shifts by at most 0.01 eV, or 2% of their mean size. Between gases, such shifts were within about 5% of those of PySCF with all electrons, though each metal had only two or three gases. No larger cell was tried, and no second code has repeated a film. Against hydroxyls' measured O 1s shifts in eight crystalline hydroxides and oxyhydroxides, r²SCAN's were 14% (0.16 eV) off on average, mostly too small, which passes our bar of 25%. LAK's and HSE06's were 12% off. In amorphous InGaZnO₄, ZnGa₂O₄ and ZnAl₂O₄, seven separations of O 1s from a metal's line, less the same in that metal's own oxide, were 92% (0.23 eV) off in r²SCAN, which misses that bar, though the sources themselves scatter by 0.1 to 0.3 eV. The shifts of metal–metal bonds in GaSe and InSe had the right sign and were 33% too small, but are too few for a test. No shift at a vacancy or a hydride was checked."], "members": [{"member": "cell 1, site 137, Zn 67 (4 O and 1 H)", "r²SCAN": -0.14, "HSE06": -0.16}, {"member": "cell 1, site 137, Zn 70 (4 O and 1 H)", "r²SCAN": -0.03, "LAK": -0.04, "HSE06": -0.04}, {"member": "cell 4, site 151, Zn 50 (4 O and 1 H)", "note": "Its form leaves a lasting rearrangement of the film.", "r²SCAN": -0.04, "LAK": -0.06, "HSE06": -0.06}, {"member": "cell 5, site 76, Zn 65 (3 O and 1 H)", "r²SCAN": 0.25, "LAK": 0.26, "HSE06": 0.26}, {"member": "cell 5, site 76, Zn 67 (3 O and 1 H)"}, {"member": "cell 6, site 130, Zn 68 (3 O and 1 H)", "note": "Its form leaves a lasting rearrangement of the film.", "r²SCAN": 0.16, "LAK": 0.14, "HSE06": 0.15}]}, {"quantity": "the Zn 2p shift of the nearest metal to an H on metal at charge +2, with the hole, in eV", "methods_and_checks": ["Plane-wave PAW DFT in VASP 6.6.1, with the potentials In_d, Ga_d_GW, Zn, O and H, at 450 eV, in a periodic amorphous cell of about 72 metal atoms, made self-consistent at the one k-point (¼, ¼, ¼). Each run begins with a rough one in PBEsol, which in a charged cell gives a BRMIX warning, as it starts from neutral atoms. Every run is a single point at a structure that r²SCAN relaxed in our DFT code, in a cell that a learned potential had quenched. A defect's structure is a minimum from a search about one site. It needn't be the lowest there, nor its charge the stable one. The cell has one defect for about 100 O, and a uniform background cancels any charge. Its O are matched to the perfect film's by the least movement, which also names any vacant site, and a distance from the defect is from the nearest of that site and its H. r²SCAN and LAK are meta-GGAs, and HSE06 is a screened hybrid. A shift is a core electron's binding energy, as XPS sees it, less its element's mean in the perfect cell. An initial-state shift has no hole, and is that of the depth of r²SCAN's 1s level, for the metals too. A shift with the hole comes from the cost in total energy of taking an electron from one atom's O 1s, In 3d, Ga 2p or Zn 2p shell and out of the cell, while the valence electrons relax, without spin, and the atoms and the other core electrons are held. That cost less the 1s level's depth is set against its mean over eight O, or two atoms of that metal, drawn at random from the perfect cell, and the difference is added to the initial-state shift. A defect's cell is aligned with the perfect one on the levels of the half of the atoms that lie furthest from the defect. The atoms described are any hydroxyl's O, the nearest metal to any H on metal and, where electrons are trapped, the nearby metal or pair of metals whose spheres gain most s electrons in r²SCAN. Beside an H, those must also match the metals that hold the electrons in our DFT code. If that leaves no O or no metal, the most changed one is added, which is that within 4 Å whose 1s level the defect moves most, up or down. In, Ga and Zn count as bonded to O within 2.65, 2.35 and 2.5 Å, and to H within 2.45, 2.2 and 2.25, and H to O within 1.3. An initial-state shift can have the wrong sign beside a defect: in our first 450 or so defects, r²SCAN's hole added 0.4 to 1.0 eV at a hydroxyl, and took 0.3 to 1.0 eV from a metal with trapped electrons, 0.2 ± 0.1 from a hydride's metal and 0.1 ± 0.2 from an O beside a vacancy. Beside a charged defect that was alone, with no free carriers, the shifts would be roughly 0.2 eV higher for each positive charge and lower for each negative one, which can be 100% of them, and that isn't added. The few drawn atoms leave the zero of the shifts with a hole unsure by about 0.04 eV, or 8% of a shift of 0.5 eV. In five defects' cells, a cutoff of 600 eV or four k-points moved r²SCAN's shifts by at most 0.01 eV, or 2% of their mean size. Between gases, such shifts were within about 5% of those of PySCF with all electrons, though each metal had only two or three gases. No larger cell was tried, and no second code has repeated a film. Against hydroxyls' measured O 1s shifts in eight crystalline hydroxides and oxyhydroxides, r²SCAN's were 14% (0.16 eV) off on average, mostly too small, which passes our bar of 25%. LAK's and HSE06's were 12% off. In amorphous InGaZnO₄, ZnGa₂O₄ and ZnAl₂O₄, seven separations of O 1s from a metal's line, less the same in that metal's own oxide, were 92% (0.23 eV) off in r²SCAN, which misses that bar, though the sources themselves scatter by 0.1 to 0.3 eV. The shifts of metal–metal bonds in GaSe and InSe had the right sign and were 33% too small, but are too few for a test. No shift at a vacancy or a hydride was checked."], "members": [{"member": "cell 1, site 137, Zn 70 (4 O and 1 H)", "note": "Its form leaves a lasting rearrangement of the film.", "LAK": 0.1, "HSE06": 0.1}, {"member": "cell 5, site 76, Zn 65 (3 O and 1 H)", "r²SCAN": 0.38, "LAK": 0.38, "HSE06": 0.4}, {"member": "cell 6, site 130, Zn 68 (3 O and 1 H)", "r²SCAN": 0.07, "LAK": 0.06, "HSE06": 0.05}]}, {"quantity": "the In 3d shift of the nearest metal to an H on metal at charge 0, with the hole, in eV", "methods_and_checks": ["Plane-wave PAW DFT in VASP 6.6.1, with the potentials In_d, Ga_d_GW, Zn, O and H, at 450 eV, in a periodic amorphous cell of about 72 metal atoms, made self-consistent at the one k-point (¼, ¼, ¼). Each run begins with a rough one in PBEsol, which in a charged cell gives a BRMIX warning, as it starts from neutral atoms. Every run is a single point at a structure that r²SCAN relaxed in our DFT code, in a cell that a learned potential had quenched. A defect's structure is a minimum from a search about one site. It needn't be the lowest there, nor its charge the stable one. The cell has one defect for about 100 O, and a uniform background cancels any charge. Its O are matched to the perfect film's by the least movement, which also names any vacant site, and a distance from the defect is from the nearest of that site and its H. r²SCAN and LAK are meta-GGAs, and HSE06 is a screened hybrid. A shift is a core electron's binding energy, as XPS sees it, less its element's mean in the perfect cell. An initial-state shift has no hole, and is that of the depth of r²SCAN's 1s level, for the metals too. A shift with the hole comes from the cost in total energy of taking an electron from one atom's O 1s, In 3d, Ga 2p or Zn 2p shell and out of the cell, while the valence electrons relax, without spin, and the atoms and the other core electrons are held. That cost less the 1s level's depth is set against its mean over eight O, or two atoms of that metal, drawn at random from the perfect cell, and the difference is added to the initial-state shift. A defect's cell is aligned with the perfect one on the levels of the half of the atoms that lie furthest from the defect. The atoms described are any hydroxyl's O, the nearest metal to any H on metal and, where electrons are trapped, the nearby metal or pair of metals whose spheres gain most s electrons in r²SCAN. Beside an H, those must also match the metals that hold the electrons in our DFT code. If that leaves no O or no metal, the most changed one is added, which is that within 4 Å whose 1s level the defect moves most, up or down. In, Ga and Zn count as bonded to O within 2.65, 2.35 and 2.5 Å, and to H within 2.45, 2.2 and 2.25, and H to O within 1.3. An initial-state shift can have the wrong sign beside a defect: in our first 450 or so defects, r²SCAN's hole added 0.4 to 1.0 eV at a hydroxyl, and took 0.3 to 1.0 eV from a metal with trapped electrons, 0.2 ± 0.1 from a hydride's metal and 0.1 ± 0.2 from an O beside a vacancy. Beside a charged defect that was alone, with no free carriers, the shifts would be roughly 0.2 eV higher for each positive charge and lower for each negative one, which can be 100% of them, and that isn't added. The few drawn atoms leave the zero of the shifts with a hole unsure by about 0.04 eV, or 8% of a shift of 0.5 eV. In five defects' cells, a cutoff of 600 eV or four k-points moved r²SCAN's shifts by at most 0.01 eV, or 2% of their mean size. Between gases, such shifts were within about 5% of those of PySCF with all electrons, though each metal had only two or three gases. No larger cell was tried, and no second code has repeated a film. Against hydroxyls' measured O 1s shifts in eight crystalline hydroxides and oxyhydroxides, r²SCAN's were 14% (0.16 eV) off on average, mostly too small, which passes our bar of 25%. LAK's and HSE06's were 12% off. In amorphous InGaZnO₄, ZnGa₂O₄ and ZnAl₂O₄, seven separations of O 1s from a metal's line, less the same in that metal's own oxide, were 92% (0.23 eV) off in r²SCAN, which misses that bar, though the sources themselves scatter by 0.1 to 0.3 eV. The shifts of metal–metal bonds in GaSe and InSe had the right sign and were 33% too small, but are too few for a test. No shift at a vacancy or a hydride was checked."], "members": [{"member": "cell 2, site 145, In 3 (5 O and 1 H)", "note": "Its form leaves a lasting rearrangement of the film.", "r²SCAN": 0.08, "LAK": 0.09, "HSE06": 0.06}, {"member": "cell 2, site 145, In 8 (5 O and 1 H)", "note": "Its form leaves a lasting rearrangement of the film.", "r²SCAN": -0.17, "LAK": -0.17, "HSE06": -0.19}, {"member": "cell 3, site 73, In 22 (4 O and 1 H)"}, {"member": "cell 6, site 130, In 15 (4 O and 1 H)", "note": "Its form leaves a lasting rearrangement of the film.", "r²SCAN": -0.03, "LAK": -0.04, "HSE06": -0.04}]}, {"quantity": "the Ga 2p shift of the nearest metal to an H on metal at charge 0, with the hole, in eV", "methods_and_checks": ["Plane-wave PAW DFT in VASP 6.6.1, with the potentials In_d, Ga_d_GW, Zn, O and H, at 450 eV, in a periodic amorphous cell of about 72 metal atoms, made self-consistent at the one k-point (¼, ¼, ¼). Each run begins with a rough one in PBEsol, which in a charged cell gives a BRMIX warning, as it starts from neutral atoms. Every run is a single point at a structure that r²SCAN relaxed in our DFT code, in a cell that a learned potential had quenched. A defect's structure is a minimum from a search about one site. It needn't be the lowest there, nor its charge the stable one. The cell has one defect for about 100 O, and a uniform background cancels any charge. Its O are matched to the perfect film's by the least movement, which also names any vacant site, and a distance from the defect is from the nearest of that site and its H. r²SCAN and LAK are meta-GGAs, and HSE06 is a screened hybrid. A shift is a core electron's binding energy, as XPS sees it, less its element's mean in the perfect cell. An initial-state shift has no hole, and is that of the depth of r²SCAN's 1s level, for the metals too. A shift with the hole comes from the cost in total energy of taking an electron from one atom's O 1s, In 3d, Ga 2p or Zn 2p shell and out of the cell, while the valence electrons relax, without spin, and the atoms and the other core electrons are held. That cost less the 1s level's depth is set against its mean over eight O, or two atoms of that metal, drawn at random from the perfect cell, and the difference is added to the initial-state shift. A defect's cell is aligned with the perfect one on the levels of the half of the atoms that lie furthest from the defect. The atoms described are any hydroxyl's O, the nearest metal to any H on metal and, where electrons are trapped, the nearby metal or pair of metals whose spheres gain most s electrons in r²SCAN. Beside an H, those must also match the metals that hold the electrons in our DFT code. If that leaves no O or no metal, the most changed one is added, which is that within 4 Å whose 1s level the defect moves most, up or down. In, Ga and Zn count as bonded to O within 2.65, 2.35 and 2.5 Å, and to H within 2.45, 2.2 and 2.25, and H to O within 1.3. An initial-state shift can have the wrong sign beside a defect: in our first 450 or so defects, r²SCAN's hole added 0.4 to 1.0 eV at a hydroxyl, and took 0.3 to 1.0 eV from a metal with trapped electrons, 0.2 ± 0.1 from a hydride's metal and 0.1 ± 0.2 from an O beside a vacancy. Beside a charged defect that was alone, with no free carriers, the shifts would be roughly 0.2 eV higher for each positive charge and lower for each negative one, which can be 100% of them, and that isn't added. The few drawn atoms leave the zero of the shifts with a hole unsure by about 0.04 eV, or 8% of a shift of 0.5 eV. In five defects' cells, a cutoff of 600 eV or four k-points moved r²SCAN's shifts by at most 0.01 eV, or 2% of their mean size. Between gases, such shifts were within about 5% of those of PySCF with all electrons, though each metal had only two or three gases. No larger cell was tried, and no second code has repeated a film. Against hydroxyls' measured O 1s shifts in eight crystalline hydroxides and oxyhydroxides, r²SCAN's were 14% (0.16 eV) off on average, mostly too small, which passes our bar of 25%. LAK's and HSE06's were 12% off. In amorphous InGaZnO₄, ZnGa₂O₄ and ZnAl₂O₄, seven separations of O 1s from a metal's line, less the same in that metal's own oxide, were 92% (0.23 eV) off in r²SCAN, which misses that bar, though the sources themselves scatter by 0.1 to 0.3 eV. The shifts of metal–metal bonds in GaSe and InSe had the right sign and were 33% too small, but are too few for a test. No shift at a vacancy or a hydride was checked."], "members": [{"member": "cell 3, site 73, Ga 33 (3 O and 1 H)", "r²SCAN": 0.08, "LAK": 0.06, "HSE06": 0.08}, {"member": "cell 4, site 151, Ga 30 (3 O and 1 H)", "note": "Its form leaves a lasting rearrangement of the film.", "r²SCAN": 0.25, "LAK": 0.22, "HSE06": 0.29}], "agreement": {"margin": 0.05, "all methods": {"on_each_member's_sign": {"agree": 2, "disagree": 0}, "on_each_pair's_order": {"agree": 1, "disagree": 0}}, "LAK against r²SCAN": {"on_each_member's_sign": {"agree": 2, "disagree": 0}, "on_each_pair's_order": {"agree": 1, "disagree": 0}, "mean_difference": -0.025, "mean_absolute_difference_as_percent_of_the_mean_size": 15.2, "mean_absolute_difference_in_changes_between_members_as_percent_of_their_mean_size": 5.9}, "HSE06 against r²SCAN": {"on_each_member's_sign": {"agree": 2, "disagree": 0}, "on_each_pair's_order": {"agree": 1, "disagree": 0}, "mean_difference": 0.02, "mean_absolute_difference_as_percent_of_the_mean_size": 12.1, "mean_absolute_difference_in_changes_between_members_as_percent_of_their_mean_size": 23.5}}}, {"quantity": "the Ga 2p shift of the nearest metal to an H on metal at charge +2, with the hole, in eV", "methods_and_checks": ["Plane-wave PAW DFT in VASP 6.6.1, with the potentials In_d, Ga_d_GW, Zn, O and H, at 450 eV, in a periodic amorphous cell of about 72 metal atoms, made self-consistent at the one k-point (¼, ¼, ¼). Each run begins with a rough one in PBEsol, which in a charged cell gives a BRMIX warning, as it starts from neutral atoms. Every run is a single point at a structure that r²SCAN relaxed in our DFT code, in a cell that a learned potential had quenched. A defect's structure is a minimum from a search about one site. It needn't be the lowest there, nor its charge the stable one. The cell has one defect for about 100 O, and a uniform background cancels any charge. Its O are matched to the perfect film's by the least movement, which also names any vacant site, and a distance from the defect is from the nearest of that site and its H. r²SCAN and LAK are meta-GGAs, and HSE06 is a screened hybrid. A shift is a core electron's binding energy, as XPS sees it, less its element's mean in the perfect cell. An initial-state shift has no hole, and is that of the depth of r²SCAN's 1s level, for the metals too. A shift with the hole comes from the cost in total energy of taking an electron from one atom's O 1s, In 3d, Ga 2p or Zn 2p shell and out of the cell, while the valence electrons relax, without spin, and the atoms and the other core electrons are held. That cost less the 1s level's depth is set against its mean over eight O, or two atoms of that metal, drawn at random from the perfect cell, and the difference is added to the initial-state shift. A defect's cell is aligned with the perfect one on the levels of the half of the atoms that lie furthest from the defect. The atoms described are any hydroxyl's O, the nearest metal to any H on metal and, where electrons are trapped, the nearby metal or pair of metals whose spheres gain most s electrons in r²SCAN. Beside an H, those must also match the metals that hold the electrons in our DFT code. If that leaves no O or no metal, the most changed one is added, which is that within 4 Å whose 1s level the defect moves most, up or down. In, Ga and Zn count as bonded to O within 2.65, 2.35 and 2.5 Å, and to H within 2.45, 2.2 and 2.25, and H to O within 1.3. An initial-state shift can have the wrong sign beside a defect: in our first 450 or so defects, r²SCAN's hole added 0.4 to 1.0 eV at a hydroxyl, and took 0.3 to 1.0 eV from a metal with trapped electrons, 0.2 ± 0.1 from a hydride's metal and 0.1 ± 0.2 from an O beside a vacancy. Beside a charged defect that was alone, with no free carriers, the shifts would be roughly 0.2 eV higher for each positive charge and lower for each negative one, which can be 100% of them, and that isn't added. The few drawn atoms leave the zero of the shifts with a hole unsure by about 0.04 eV, or 8% of a shift of 0.5 eV. In five defects' cells, a cutoff of 600 eV or four k-points moved r²SCAN's shifts by at most 0.01 eV, or 2% of their mean size. Between gases, such shifts were within about 5% of those of PySCF with all electrons, though each metal had only two or three gases. No larger cell was tried, and no second code has repeated a film. Against hydroxyls' measured O 1s shifts in eight crystalline hydroxides and oxyhydroxides, r²SCAN's were 14% (0.16 eV) off on average, mostly too small, which passes our bar of 25%. LAK's and HSE06's were 12% off. In amorphous InGaZnO₄, ZnGa₂O₄ and ZnAl₂O₄, seven separations of O 1s from a metal's line, less the same in that metal's own oxide, were 92% (0.23 eV) off in r²SCAN, which misses that bar, though the sources themselves scatter by 0.1 to 0.3 eV. The shifts of metal–metal bonds in GaSe and InSe had the right sign and were 33% too small, but are too few for a test. No shift at a vacancy or a hydride was checked."], "members": [{"member": "cell 3, site 73, Ga 33 (3 O and 1 H)", "r²SCAN": 0.27, "LAK": 0.25, "HSE06": 0.28}, {"member": "cell 4, site 151, Ga 30 (3 O and 1 H)", "LAK": 0.35, "HSE06": 0.43}, {"member": "cell 7, site 121, Ga 32 (4 O and 1 H)", "r²SCAN": 0.2, "LAK": 0.25, "HSE06": 0.2}]}]}